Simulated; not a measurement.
{"formula": "Er2Si2O7", "space_group": "C2/m", "property": "effective masses", "method": {"name": "r²SCAN without spin–orbit coupling or phonons, as the bare bands' conductivity masses, averaged over each edge's carriers at 300 K", "program": "Our DFT code and BoltzTraP2 26.3.1"}, "notes": ["A carrier's mass is the harmonic mean over directions.", "The distance to the next band is the least at one k-point, among the states within 0.1 eV of the edge.", "Real 4f levels, which are left out, can lie within the gap, and then take the place of a band edge.", "The remaining notes are on the crystal's structure and ground state.", "Er is calculated as trivalent, with its 4f electrons held in the core, so their moment and levels are left out. Its PAW file is pslibrary's, regenerated with an added f projector that was set by agreement with VASP.", "The gap in r²SCAN is usually too narrow, but the 4f levels that are left out, above all Pr's and Tb's, can really lie inside a wide gap, and make the real one narrower still."], "caution": "Some of these results are doubtful; see the notes after them.", "values": {"electron_mass_mₑ": 0.51, "electron_masses_by_direction_mₑ": {"at 6° from [10−1]": 0.48, "at 15° from [101]": 0.52, "along b": 0.54}, "electron_density_of_states_mass_mₑ": 0.5, "effective_density_of_conduction_states_at_300_K_per_cm3": 9e+18, "conduction_bottom_at": "Γ", "distance_to_the_next_conduction_band_eV": 1.25, "hole_mass_mₑ": 3.3, "hole_masses_by_direction_mₑ": {"along [10−1]": 1.8, "at 20° from [101]": 5.6, "along b": 5.8}, "hole_density_of_states_mass_mₑ": 4.3, "effective_density_of_valence_states_at_300_K_per_cm3": 2.3e+20, "valence_top_at": "Γ", "distance_to_the_next_valence_band_eV": 0.07}, "structure": {"cell": {"a": 6.809, "b": 8.89, "c": 4.724, "beta": 101.92}, "sites": [["Er", "4g", 0, 0.3069, 0], ["Si", "4i", 0.2195, 0, 0.4122], ["O", "2c", 0, 0, 0.5], ["O", "4i", 0.3826, 0, 0.7155], ["O", "8j", 0.2366, 0.1505, 0.2209]], "relaxed_in": "r²SCAN", "starting_structure": "a calculated one from the Materials Project"}, "ground_state": {"method": "r²SCAN", "program": "our DFT code", "energy_above_hull_meV_per_atom": 0, "magnetic_order_without_4f_moments": "none"}, "notes_on_the_results": {"on_the_method": {"known_error": "We have no test on bands as narrow as its holes', whose masses depend strongly on the functional, and whose real carriers often hop as small polarons."}}, "run_times": {"this_property": ["Our DFT code, r²SCAN single point with band energies (11 atoms, 75 k-points, bands at 114 k-points): 15 s on 4 vCPUs (AMD EPYC).", "Our DFT code, r²SCAN single point with band energies, 4 runs (11 atoms, 75 k-points): from 5 s to 10 s (both of those: bands at 320 k-points) on 16 vCPUs (AMD EPYC), summing to 32 s.", "BoltzTraP2, band interpolation and Boltzmann transport (11 atoms, 4 bands, 525 irreducible k-points): 11 s on 4 vCPUs (Intel Xeon).", "Together these used 10 vCPU-minutes."]}}